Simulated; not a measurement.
{"formula": "Ca3YSb2", "space_group": "Immm", "property": "optical response and colour of a metal", "method": {"name": "r²SCAN+rVV10", "program": "dft", "known_error": "In our tests on 21 metals, its reflectance near 633 nm missed the measured one by 4 percentage points in the median, but by 19 to 28 in copper, TiN and AuAl₂, and in an earlier test by 38 in VN."}, "notes": ["The spectrum is that of independent particles, without local fields or spin–orbit coupling. The free electrons' damping isn't calculated, but taken as 0.1 eV. The transitions between bands are smeared by 0.1 eV, and their lifetimes, which would smooth peaks and dips, are left out.", "A reflectance is a flat surface's at normal incidence, and the colour is that of its mirror reflection in daylight. They and ε are means over polarisations. The film is free-standing and has that mean ε, and the sunlight is AM1.5G. The sphere is far smaller than the wavelength, and a value for a range is a mean over photon energy.", "The lowest plasmon is taken as the first energy at which ε₁ rises through zero with an ε₂ under 2, or under 5 if that zero is sharp. The strongest peak of energy loss can lie far higher. Over 8 eV ε₁ often grazes zero, so the plasmon can be many eV wide, and another zero could have counted. Its energy hasn't been tested against measurement."], "structure": {"cell": {"a": 4.646, "b": 4.787, "c": 16.554}, "sites": [["Ca", "2a", 0, 0, 0], ["Ca", "4j", 0.5, 0, 0.1747], ["Y", "2c", 0.5, 0.5, 0], ["Sb", "4j", 0.5, 0, 0.3663]], "relaxed_in": "r²SCAN+rVV10", "starting_structure": "a calculated one from the Alexandria database"}, "values": {"unscreened_plasma_energy_of_free_electrons_eV": 2.26, "least_unscreened_plasma_energy_over_polarisations_eV": 0.82, "polarisation_of_plasmon_and_onset": "along b", "lowest_plasmon_eV": 12.24, "interband_onset_eV": null, "reflectance_percent": {"450 nm": 37, "550 nm": 33, "633 nm": 31, "650 nm": 31}, "permittivity_at_633_nm": {"ε1": 10, "ε2": 5.7}, "interband_ε2": {"0.5 eV": 7.1, "0.75 eV": 6.7, "1 eV": 7.5, "1.25 eV": 4.3, "1.5 eV": 3.1, "2 eV": 6.0, "3 eV": 13, "5 eV": 7.5}, "colour_CIELAB": {"L*": 65, "a*": 0, "b*": -6, "C*": 6}, "sunlight_absorbed_by_an_opaque_piece_percent": 67, "daylight_through_a_10_nm_film_percent": 46, "width_of_hyperbolic_range_eV": 0.0, "absorption_of_a_small_sphere_in_water_um2_per_um3": {"400 to 700 nm": 9.6, "700 to 1350 nm": 6.1}, "mean_interband_ε2_from_800_to_2500_nm": 5.8}, "ground_state": {"method": "r²SCAN+rVV10", "program": "dft", "energy_above_hull_meV_per_atom": 53, "magnetic_order": "none"}, "notes_on_the_results": {"notes": ["The free electrons' plasma energy is 2.26 eV (2.4 along a, 3.0 along b and 0.8 along c). The plasmon is given for light polarised along b, where the crystal conducts best. That polarisation's ε₁ first rises through zero at 0.74 eV, but with an ε₂ of 7.5 that is too damped to count as a plasmon. The lowest zero that is sharp, or has little loss, is the plasmon at 12.24 eV.", "Up to 8 eV, the mean ε₂ of the transitions between bands has a local peak of 13 at 3.0 eV. For light polarised along b, the ε₂ of the transitions between bands is already over 1 at 0.3 eV, the lowest energy that is looked at, so no onset is given. A clear window, in which it stays under 1 just above the plasmon, is looked for only where the plasmon lies under 5 eV.", "At 633 nm, depending on the polarisation, it reflects 34% along a, 27% along b and 33% along c, a contrast of 7 points.", "Between 0.5 and 5 eV, a small sphere of it in water absorbs with its most prominent peak at 1.16 eV, where its cross-section for each volume is 8.9 μm² per μm³ and ε is 0.50 + 6.4i for the polarisation that absorbs most. By 5 eV that cross-section has risen further, to 63. The sphere's plasmon needs ε₁ near −3.5 and a small ε₂.", "From 5.58 eV to 6.19 eV, ε₁ is negative for one polarisation and positive for another, and that is the widest of several such stretches. But to count as hyperbolic it has to be larger in size than ε₂ in both, and no such range is 0.05 eV wide. Within that stretch it comes nearest at 5.72 eV, where ε is −2.5 + 7.4i along a, −1.7 + 6.3i along b and 0.74 + 5.4i along c."]}, "run_times": {"this_property": ["r²SCAN+rVV10 single point with independent-particle optics (6 atoms, 336 k-points, 84-point k-mesh for the optics, 107 bands, k·p interpolation between the k-points): 70 s on 4 vCPUs (Intel Xeon)."]}}